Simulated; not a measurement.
{"series": "SiI2CH2CHCH2* → CH2CHCH2* + SiI2*, on the clean faces of conductors", "what_changes": "the face", "about": "These values are gathered from the members' own records, and the series may have further members that aren't given here. A pair of members is compared in the methods that have both. The methods disagree on it if two put it in opposite orders, each by more than any stated margin, and it's otherwise too close to tell if one is within that margin. Signs are counted likewise. A percentage is null where the mean size is within the margin. Agreement between methods doesn't show that they're right.", "quantities": [{"quantity": "the reaction's energy, in eV", "methods_and_checks": ["Plane-wave PAW DFT. rev-vdW-DF2 made the structures and vibrations, from starts that learned potentials proposed, and r²SCAN+rVV10, optB88-vdW and RPBE are single points on those structures. optB88-vdW is close kin to rev-vdW-DF2, so their agreement shows little, and RPBE has no dispersion, so it binds large fragments too weakly. A star marks what is adsorbed. Each fragment is alone in its cell on a clean face, where a film that grows is crowded and rough. Energies are electronic, with no zero-point energy unless they say so. Against 9 binding energies of H, O and small molecules on Ru, Rh and Ir, derived from measurements, the mean absolute error was 0.33 eV (29% of the mean size) in rev-vdW-DF2, 0.49 (43%) in r²SCAN+rVV10, 0.33 (29%) in optB88-vdW and 0.29 (25%) in RPBE. In rev-vdW-DF2, all of them were too strong. RPBE's error is mostly that of NH₃ and two alkanes, which it binds too weakly or not at all. In rev-vdW-DF2, 7 differences between them of over 0.2 eV (0.61 on average) were 25% off, and 100% had the right sign. So rev-vdW-DF2 missed our pass mark (0.2 eV and 25%, with differences under 50% off and 85% right in sign). Trends between faces are barely tested. No measured case had a halogen, a precursor or a large ligand, or was on Mo or a compound."], "members": [{"member": "CoSi(100)", "note": "SiI2CH2CHCH2* has a pose 0.41 eV lower in rev-vdW-DF2 that counts as broken, though its Si–I distance is only 3.29 Å, so its energy depends on where a bond is taken to end.", "r²SCAN+rVV10": -0.4, "optB88-vdW": -0.22, "RPBE": -0.18}, {"member": "CoSi₂(110)", "rev-vdW-DF2": 0.41, "r²SCAN+rVV10": 0.48, "optB88-vdW": 0.52, "RPBE": 0.37}, {"member": "CoSi₂(111)", "rev-vdW-DF2": 0.18, "r²SCAN+rVV10": 0.12, "optB88-vdW": 0.17, "RPBE": 0.01}, {"member": "IrSi(011)", "rev-vdW-DF2": -0.38, "r²SCAN+rVV10": -0.48, "optB88-vdW": -0.28, "RPBE": -0.38}, {"member": "MnP-type RhSi(011)", "rev-vdW-DF2": -0.13, "r²SCAN+rVV10": -0.09, "optB88-vdW": -0.12, "RPBE": -0.22}, {"member": "NiSi(010)", "rev-vdW-DF2": -0.02, "r²SCAN+rVV10": -0.06, "optB88-vdW": 0.08, "RPBE": 0.01}, {"member": "NiSi(111)", "note": "SiI2* moves an atom of the slab by 0.88 Å, so it doesn't simply lie on the face as that was cut. ", "rev-vdW-DF2": -0.47, "r²SCAN+rVV10": -0.71, "optB88-vdW": -0.41, "RPBE": -0.46}, {"member": "PtSi(011)", "rev-vdW-DF2": 0.37, "r²SCAN+rVV10": 0.48, "optB88-vdW": 0.38, "RPBE": 0.33}, {"member": "δ-Ni₂Si(100)", "note": "SiI2* is 0.12 eV higher in rev-vdW-DF2 in the lowest pose found with no bond past the usual limit.", "rev-vdW-DF2": 0.18, "r²SCAN+rVV10": 0.38, "optB88-vdW": 0.18, "RPBE": 0.27}]}, {"quantity": "the barrier, as the rise from the reactants to the highest of them, the top and the products, in eV"}]}